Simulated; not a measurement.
{"formula": "NiTa2O6", "space_group": "P4_2/mnm", "property": "the band gap as a Kohn–Sham gap plus an explicit derivative discontinuity", "method": {"name": "the GLLB-SC potential, starting from the crystal as relaxed in r²SCAN+U (U = 2.4 eV on Ni)", "program": "GPAW 26.7.0", "in_general": "Kuisma and colleagues' potential (2010) models exact exchange, and jumps when an electron is added. It runs self-consistently on the ground state's structure, in any antiferromagnetic order, without spin–orbit coupling. Against measured gaps (Tran and Blaha's list, 2017), at measured cells, ours err by 0.35 eV without bias for 29 common s–p semiconductors. They average 0.8 eV too high for 19 wide-gap insulators, and 0.9 too low for four copper(I) compounds. GPAW gives the levels and the discontinuity, and our own scripts find the band edges. Any check in JDFTx uses pseudopotentials from an atomic solver of our own, since it can't read GPAW's files."}, "values": {"band_gap_in_GLLB-SC_in_eV": null, "excess_of_the_least_direct_gap_over_the_band_gap_in_GLLB-SC_in_eV": null}, "structure": {"cell": {"a": 4.73, "c": 9.114}, "sites": [["Ni", "2a", 0, 0, 0], ["Ta", "4e", 0, 0, 0.3314], ["O", "4f", 0.31, 0.31, 0], ["O", "8j", 0.2971, 0.2971, 0.3255]], "relaxed_in": "r²SCAN+U (U = 2.4 eV on Ni)", "starting_structure": "a measured one from the Crystallography Open Database"}, "notes_on_the_results": {"notes": ["Band gap in GLLB-SC, by GPAW, on the structure and in the magnetic order that r²SCAN+U gave: not settled, since the electrons did not reach self-consistency."]}, "run_times": {"this_calculation": ["GPAW, GLLB-SC ground state and band-edge search, with its SCF unconverged (36 atoms, 24 k-points, spin-polarised): 2.2 h on 16 vCPUs (AMD EPYC)."]}}